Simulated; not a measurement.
{"series": "Core levels after adsorption of Si(nPr)Cl3 on the metals, nitrides and oxides that meet in selective deposition", "what_changes": "the surface", "about": "These values are gathered from the members' own records, and the series may have further members that aren't given here. A pair of members is compared in the methods that have both. The methods disagree on it if two put it in opposite orders, each by more than any stated margin, and it's otherwise too close to tell if one is within that margin. Signs are counted likewise. A percentage is null where the mean size is within the margin. Agreement between methods doesn't show that they're right.", "quantities": [{"quantity": "Si 2p3/2 binding energy from the Fermi level, in eV", "methods_and_checks": ["Plane-wave PAW DFT in VASP 6.6.1, as the difference of total energies with and without a core hole, corrected on a surface for the hole's periodic images. Each functional takes the same structure, which r²SCAN+rVV10 in our DFT code relaxed, mostly from a learned potential's proposal. Each element's binding energies are tied to one measured line, so the functionals' agreement on their size shows little, and it's their changes between members that test them. The runs have a frozen core, and on our test molecules r²SCAN's 2p shifts of Al, Si, P and S were on average 6 to 7% larger than all-electron PySCF's, by up to 0.6 eV, and some metals' were off by as large a share or more. A small shift whose initial- and final-state parts nearly cancel can be off by a larger one. A member with unlike atoms of an element gives the sort that its note names. Unless the quantity names an element, that atom can be of another element from one member to the next, as the one that binds comes first. Outside metals each face has its own zero, its vacuum level, so a change of binding energy between faces includes that of their potentials, and spectra wouldn't show it as it stands. Members can differ in their site and coverage, and their own records have the known errors."], "members": [{"member": "bare Cu(111)", "note": "2p3/2 of Si in Si(nPr)Cl3 (which has no bond to the surface), bonded to C and 3 Cl; its own record has a doubt; its sort is unchecked against measurements", "r²SCAN": 102.96, "RPBE": 102.77, "PBEsol": 102.67}, {"member": "bare Ru(0001)", "note": "2p3/2 of Si in Si(nPr)Cl3, bonded to C and 3 Cl; its sort is unchecked against measurements", "r²SCAN": 102.79, "RPBE": 102.55, "PBEsol": 102.49}, {"member": "Ru(0001), with a quarter layer of O in hcp hollows (2×2)", "note": "2p3/2 of Si in Si(nPr)Cl3, bonded to C and 3 Cl; its sort is unchecked against measurements", "r²SCAN": 102.77, "RPBE": 102.58, "PBEsol": 102.51}, {"member": "bare Mo(110)", "note": "2p3/2 of Si in Si(nPr)Cl3, bonded to C and 3 Cl; its sort is unchecked against measurements", "r²SCAN": 102.92, "RPBE": 102.68, "PBEsol": 102.65}, {"member": "bare W(110)", "note": "2p3/2 of Si in Si(nPr)Cl3, bonded to C and 3 Cl; its sort is unchecked against measurements", "r²SCAN": 102.82, "RPBE": 102.6, "PBEsol": 102.57}, {"member": "bare TiN(100)", "note": "2p3/2 of Si in Si(nPr)Cl3, bonded to C and 3 Cl, and to N of the surface; its sort is unchecked against measurements", "r²SCAN": 102.51, "RPBE": 102.31, "PBEsol": 102.29}], "agreement": {"margin": 0.1, "all methods": {"on_each_member's_sign": {"agree": 6, "disagree": 0}, "on_each_pair's_order": {"agree": 8, "disagree": 0, "too_close_to_tell": 7}}, "RPBE against r²SCAN": {"on_each_member's_sign": {"agree": 6, "disagree": 0}, "on_each_pair's_order": {"agree": 9, "disagree": 0, "too_close_to_tell": 6}, "mean_difference": -0.213, "mean_absolute_difference_as_percent_of_the_mean_size": 0.2, "mean_absolute_difference_in_changes_between_members_as_percent_of_their_mean_size": 15.4}, "PBEsol against r²SCAN": {"on_each_member's_sign": {"agree": 6, "disagree": 0}, "on_each_pair's_order": {"agree": 9, "disagree": 0, "too_close_to_tell": 6}, "mean_difference": -0.265, "mean_absolute_difference_as_percent_of_the_mean_size": 0.3, "mean_absolute_difference_in_changes_between_members_as_percent_of_their_mean_size": 19.4}}}, {"quantity": "shift from free Si(nPr)Cl3's Si bonded to C and 3 Cl, in eV", "methods_and_checks": ["Plane-wave PAW DFT in VASP 6.6.1, as the difference of total energies with and without a core hole, corrected on a surface for the hole's periodic images. Each functional takes the same structure, which r²SCAN+rVV10 in our DFT code relaxed, mostly from a learned potential's proposal. Each element's binding energies are tied to one measured line, so the functionals' agreement on their size shows little, and it's their changes between members that test them. The runs have a frozen core, and on our test molecules r²SCAN's 2p shifts of Al, Si, P and S were on average 6 to 7% larger than all-electron PySCF's, by up to 0.6 eV, and some metals' were off by as large a share or more. A small shift whose initial- and final-state parts nearly cancel can be off by a larger one. A member with unlike atoms of an element gives the sort that its note names. Unless the quantity names an element, that atom can be of another element from one member to the next, as the one that binds comes first. Outside metals each face has its own zero, its vacuum level, so a change of binding energy between faces includes that of their potentials, and spectra wouldn't show it as it stands. Members can differ in their site and coverage, and their own records have the known errors."], "members": [{"member": "bare Cu(111)", "note": "2p3/2 of Si in Si(nPr)Cl3 (which has no bond to the surface), bonded to C and 3 Cl; counted from free Si(nPr)Cl3's Si bonded to C and 3 Cl; its own record has a doubt; its sort is unchecked against measurements", "r²SCAN": -1.09, "RPBE": -1.3, "PBEsol": -1.17}, {"member": "bare Ru(0001)", "note": "2p3/2 of Si in Si(nPr)Cl3, bonded to C and 3 Cl; counted from free Si(nPr)Cl3's Si bonded to C and 3 Cl; its sort is unchecked against measurements", "r²SCAN": -1.06, "RPBE": -1.26, "PBEsol": -1.1}, {"member": "Ru(0001), with a quarter layer of O in hcp hollows (2×2)", "note": "2p3/2 of Si in Si(nPr)Cl3, bonded to C and 3 Cl; counted from free Si(nPr)Cl3's Si bonded to C and 3 Cl; its sort is unchecked against measurements", "r²SCAN": -0.92, "RPBE": -1.08, "PBEsol": -0.95}, {"member": "bare Mo(110)", "note": "2p3/2 of Si in Si(nPr)Cl3, bonded to C and 3 Cl; counted from free Si(nPr)Cl3's Si bonded to C and 3 Cl; its sort is unchecked against measurements", "r²SCAN": -1.34, "RPBE": -1.55, "PBEsol": -1.37}, {"member": "bare W(110)", "note": "2p3/2 of Si in Si(nPr)Cl3, bonded to C and 3 Cl; counted from free Si(nPr)Cl3's Si bonded to C and 3 Cl; its sort is unchecked against measurements", "r²SCAN": -1.16, "RPBE": -1.39, "PBEsol": -1.28}, {"member": "bare TiN(100)", "note": "2p3/2 of Si in Si(nPr)Cl3, bonded to C and 3 Cl, and to N of the surface; counted from free Si(nPr)Cl3's Si bonded to C and 3 Cl; its sort is unchecked against measurements", "r²SCAN": -3.68, "RPBE": -3.74, "PBEsol": -3.56}, {"member": "hydroxylated monoclinic HfO₂(-111), with 2.3 terminal OH and 2.3 bridging OH per nm²", "note": "2p3/2 of Si in Si(nPr)Cl3, bonded to C and 3 Cl, and to O of the surface; counted from free Si(nPr)Cl3's Si bonded to C and 3 Cl; its sort is unchecked against measurements", "r²SCAN": -0.91, "HSE06": -0.86, "PBEsol": -0.97}, {"member": "amorphous SiO₂ with 4.1 OH per nm²", "note": "2p3/2 of Si in Si(nPr)Cl3 (which has no bond to the surface), bonded to C and 3 Cl; counted from free Si(nPr)Cl3's Si bonded to C and 3 Cl; its sort is unchecked against measurements", "r²SCAN": -0.36, "HSE06": -0.37, "PBEsol": -0.4}], "agreement": {"margin": 0.1, "all methods": {"on_each_member's_sign": {"agree": 8, "disagree": 0}, "on_each_pair's_order": {"agree": 23, "disagree": 0, "too_close_to_tell": 5}}, "PBEsol against r²SCAN": {"on_each_member's_sign": {"agree": 8, "disagree": 0}, "on_each_pair's_order": {"agree": 23, "disagree": 0, "too_close_to_tell": 5}, "mean_difference": -0.035, "mean_absolute_difference_as_percent_of_the_mean_size": 4.9, "mean_absolute_difference_in_changes_between_members_as_percent_of_their_mean_size": 7.7}, "RPBE against r²SCAN": {"on_each_member's_sign": {"agree": 6, "disagree": 0}, "on_each_pair's_order": {"agree": 12, "disagree": 0, "too_close_to_tell": 3}, "mean_difference": -0.178, "mean_absolute_difference_as_percent_of_the_mean_size": 11.6, "mean_absolute_difference_in_changes_between_members_as_percent_of_their_mean_size": 6.9}, "HSE06 against r²SCAN": {"on_each_member's_sign": {"agree": 2, "disagree": 0}, "on_each_pair's_order": {"agree": 1, "disagree": 0}, "mean_difference": 0.02, "mean_absolute_difference_as_percent_of_the_mean_size": 4.7, "mean_absolute_difference_in_changes_between_members_as_percent_of_their_mean_size": 10.9}}}, {"quantity": "Cl 2p3/2 binding energy from the Fermi level, in eV", "methods_and_checks": ["Plane-wave PAW DFT in VASP 6.6.1, as the difference of total energies with and without a core hole, corrected on a surface for the hole's periodic images. Each functional takes the same structure, which r²SCAN+rVV10 in our DFT code relaxed, mostly from a learned potential's proposal. Each element's binding energies are tied to one measured line, so the functionals' agreement on their size shows little, and it's their changes between members that test them. The runs have a frozen core, and on our test molecules r²SCAN's 2p shifts of Al, Si, P and S were on average 6 to 7% larger than all-electron PySCF's, by up to 0.6 eV, and some metals' were off by as large a share or more. A small shift whose initial- and final-state parts nearly cancel can be off by a larger one. A member with unlike atoms of an element gives the sort that its note names. Unless the quantity names an element, that atom can be of another element from one member to the next, as the one that binds comes first. Outside metals each face has its own zero, its vacuum level, so a change of binding energy between faces includes that of their potentials, and spectra wouldn't show it as it stands. Members can differ in their site and coverage, and their own records have the known errors."], "members": [{"member": "bare Cu(111)", "note": "2p3/2 of Cl in Si(nPr)Cl3 (which has no bond to the surface), bonded to Si; its sort is unchecked against measurements", "r²SCAN": 200.27, "RPBE": 200.22, "PBEsol": 200.1}, {"member": "bare Ru(0001)", "note": "2p3/2 of Cl in Si(nPr)Cl3, bonded to Si, and to Ru of the surface; its sort is unchecked against measurements", "r²SCAN": 200.41, "RPBE": 200.31, "PBEsol": 200.23}, {"member": "Ru(0001), with a quarter layer of O in hcp hollows (2×2)", "note": "2p3/2 of Cl in Si(nPr)Cl3, bonded to Si, and to Ru of the surface; its sort is unchecked against measurements", "r²SCAN": 200.01, "RPBE": 199.96, "PBEsol": 199.9}, {"member": "bare Mo(110)", "note": "2p3/2 of Cl in Si(nPr)Cl3, bonded to Si, and to Mo of the surface; its sort is unchecked against measurements", "r²SCAN": 200.67, "RPBE": 200.55, "PBEsol": 200.5}, {"member": "bare W(110)", "note": "2p3/2 of Cl in Si(nPr)Cl3, bonded to Si, and to W of the surface; its sort is unchecked against measurements", "r²SCAN": 200.51, "RPBE": 200.44, "PBEsol": 200.4}, {"member": "bare TiN(100)", "note": "2p3/2 of Cl in Si(nPr)Cl3, bonded to Si, and to Ti of the surface; the mean of 2 at 199.44 and 1 at 200.55 in r²SCAN; its sort is unchecked against measurements", "r²SCAN": 199.81, "RPBE": 199.71, "PBEsol": 199.68}], "agreement": {"margin": 0.1, "all methods": {"on_each_member's_sign": {"agree": 6, "disagree": 0}, "on_each_pair's_order": {"agree": 12, "disagree": 0, "too_close_to_tell": 3}}, "RPBE against r²SCAN": {"on_each_member's_sign": {"agree": 6, "disagree": 0}, "on_each_pair's_order": {"agree": 13, "disagree": 0, "too_close_to_tell": 2}, "mean_difference": -0.0817, "mean_absolute_difference_as_percent_of_the_mean_size": 0.0, "mean_absolute_difference_in_changes_between_members_as_percent_of_their_mean_size": 8.9}, "PBEsol against r²SCAN": {"on_each_member's_sign": {"agree": 6, "disagree": 0}, "on_each_pair's_order": {"agree": 13, "disagree": 0, "too_close_to_tell": 2}, "mean_difference": -0.145, "mean_absolute_difference_as_percent_of_the_mean_size": 0.1, "mean_absolute_difference_in_changes_between_members_as_percent_of_their_mean_size": 9.6}}}, {"quantity": "shift from free Si(nPr)Cl3's Cl bonded to Si, in eV", "methods_and_checks": ["Plane-wave PAW DFT in VASP 6.6.1, as the difference of total energies with and without a core hole, corrected on a surface for the hole's periodic images. Each functional takes the same structure, which r²SCAN+rVV10 in our DFT code relaxed, mostly from a learned potential's proposal. Each element's binding energies are tied to one measured line, so the functionals' agreement on their size shows little, and it's their changes between members that test them. The runs have a frozen core, and on our test molecules r²SCAN's 2p shifts of Al, Si, P and S were on average 6 to 7% larger than all-electron PySCF's, by up to 0.6 eV, and some metals' were off by as large a share or more. A small shift whose initial- and final-state parts nearly cancel can be off by a larger one. A member with unlike atoms of an element gives the sort that its note names. Unless the quantity names an element, that atom can be of another element from one member to the next, as the one that binds comes first. Outside metals each face has its own zero, its vacuum level, so a change of binding energy between faces includes that of their potentials, and spectra wouldn't show it as it stands. Members can differ in their site and coverage, and their own records have the known errors."], "members": [{"member": "bare Cu(111)", "note": "2p3/2 of Cl in Si(nPr)Cl3 (which has no bond to the surface), bonded to Si; counted from free Si(nPr)Cl3's Cl bonded to Si; its sort is unchecked against measurements", "r²SCAN": -1.03, "RPBE": -1.21, "PBEsol": -1.11}, {"member": "bare Ru(0001)", "note": "2p3/2 of Cl in Si(nPr)Cl3, bonded to Si, and to Ru of the surface; counted from free Si(nPr)Cl3's Cl bonded to Si; its sort is unchecked against measurements", "r²SCAN": -0.69, "RPBE": -0.86, "PBEsol": -0.72}, {"member": "Ru(0001), with a quarter layer of O in hcp hollows (2×2)", "note": "2p3/2 of Cl in Si(nPr)Cl3, bonded to Si, and to Ru of the surface; counted from free Si(nPr)Cl3's Cl bonded to Si; its sort is unchecked against measurements", "r²SCAN": -0.93, "RPBE": -1.07, "PBEsol": -0.93}, {"member": "bare Mo(110)", "note": "2p3/2 of Cl in Si(nPr)Cl3, bonded to Si, and to Mo of the surface; counted from free Si(nPr)Cl3's Cl bonded to Si; its sort is unchecked against measurements", "r²SCAN": -0.85, "RPBE": -1.04, "PBEsol": -0.88}, {"member": "bare W(110)", "note": "2p3/2 of Cl in Si(nPr)Cl3, bonded to Si, and to W of the surface; counted from free Si(nPr)Cl3's Cl bonded to Si; its sort is unchecked against measurements", "r²SCAN": -0.72, "RPBE": -0.92, "PBEsol": -0.81}, {"member": "bare TiN(100)", "note": "2p3/2 of Cl in Si(nPr)Cl3, bonded to Si, and to Ti of the surface; the mean of 2 at -4.00 and 1 at -2.90 in r²SCAN; counted from free Si(nPr)Cl3's Cl bonded to Si; its sort is unchecked against measurements", "r²SCAN": -3.63, "RPBE": -3.71, "PBEsol": -3.54}, {"member": "hydroxylated monoclinic HfO₂(-111), with 2.3 terminal OH and 2.3 bridging OH per nm²", "note": "2p3/2 of Cl in Si(nPr)Cl3, bonded to Si, and to Hf of the surface; the mean of 1 at -2.24 and 1 at -1.24 in r²SCAN; counted from free Si(nPr)Cl3's Cl bonded to Si; its sort is unchecked against measurements", "r²SCAN": -1.74, "HSE06": -1.73, "PBEsol": -1.75}, {"member": "amorphous SiO₂ with 4.1 OH per nm²", "note": "2p3/2 of Cl in Si(nPr)Cl3 (which has no bond to the surface), bonded to Si; counted from free Si(nPr)Cl3's Cl bonded to Si; its sort is unchecked against measurements", "r²SCAN": -0.24, "HSE06": -0.25, "PBEsol": -0.28}], "agreement": {"margin": 0.1, "all methods": {"on_each_member's_sign": {"agree": 8, "disagree": 0}, "on_each_pair's_order": {"agree": 24, "disagree": 0, "too_close_to_tell": 4}}, "PBEsol against r²SCAN": {"on_each_member's_sign": {"agree": 8, "disagree": 0}, "on_each_pair's_order": {"agree": 24, "disagree": 0, "too_close_to_tell": 4}, "mean_difference": -0.0238, "mean_absolute_difference_as_percent_of_the_mean_size": 3.8, "mean_absolute_difference_in_changes_between_members_as_percent_of_their_mean_size": 5.8}, "RPBE against r²SCAN": {"on_each_member's_sign": {"agree": 6, "disagree": 0}, "on_each_pair's_order": {"agree": 12, "disagree": 0, "too_close_to_tell": 3}, "mean_difference": -0.16, "mean_absolute_difference_as_percent_of_the_mean_size": 12.2, "mean_absolute_difference_in_changes_between_members_as_percent_of_their_mean_size": 4.8}, "HSE06 against r²SCAN": {"on_each_member's_sign": {"agree": 2, "disagree": 0}, "on_each_pair's_order": {"agree": 1, "disagree": 0}, "mean_difference": 0.0, "mean_absolute_difference_as_percent_of_the_mean_size": 1.0, "mean_absolute_difference_in_changes_between_members_as_percent_of_their_mean_size": 1.3}}}, {"quantity": "C 1s binding energy from the Fermi level, in eV", "methods_and_checks": ["Plane-wave PAW DFT in VASP 6.6.1, as the difference of total energies with and without a core hole, corrected on a surface for the hole's periodic images. Each functional takes the same structure, which r²SCAN+rVV10 in our DFT code relaxed, mostly from a learned potential's proposal. Each element's binding energies are tied to one measured line, so the functionals' agreement on their size shows little, and it's their changes between members that test them. The runs have a frozen core, and on our test molecules r²SCAN's 2p shifts of Al, Si, P and S were on average 6 to 7% larger than all-electron PySCF's, by up to 0.6 eV, and some metals' were off by as large a share or more. A small shift whose initial- and final-state parts nearly cancel can be off by a larger one. A member with unlike atoms of an element gives the sort that its note names. Unless the quantity names an element, that atom can be of another element from one member to the next, as the one that binds comes first. Outside metals each face has its own zero, its vacuum level, so a change of binding energy between faces includes that of their potentials, and spectra wouldn't show it as it stands. Members can differ in their site and coverage, and their own records have the known errors."], "members": [{"member": "bare Cu(111)", "note": "1s of C in Si(nPr)Cl3 (which has no bond to the surface), bonded to 2 H, C and Si; its sort is unchecked against measurements", "r²SCAN": 284.58, "RPBE": 284.62, "PBEsol": 284.53}, {"member": "bare Ru(0001)", "note": "1s of C in Si(nPr)Cl3, bonded to 2 H, C and Si; its sort is unchecked against measurements", "r²SCAN": 284.59, "RPBE": 284.57, "PBEsol": 284.5}, {"member": "Ru(0001), with a quarter layer of O in hcp hollows (2×2)", "note": "1s of C in Si(nPr)Cl3, bonded to 2 H, C and Si; its sort is unchecked against measurements", "r²SCAN": 284.47, "RPBE": 284.51, "PBEsol": 284.45}, {"member": "bare Mo(110)", "note": "1s of C in Si(nPr)Cl3, bonded to 2 H, C and Si; its sort is unchecked against measurements", "r²SCAN": 284.86, "RPBE": 284.84, "PBEsol": 284.8}, {"member": "bare W(110)", "note": "1s of C in Si(nPr)Cl3, bonded to 2 H, C and Si; its sort is unchecked against measurements", "r²SCAN": 284.72, "RPBE": 284.73, "PBEsol": 284.7}, {"member": "bare TiN(100)", "note": "1s of C in Si(nPr)Cl3, bonded to 2 H, C and Si; its own record has a doubt; its sort is unchecked against measurements. With a hole in every cell the work function is under 2 eV, so the species probably draws too many electrons.", "r²SCAN": 285.12, "RPBE": 285.06, "PBEsol": 285.04}], "agreement": {"margin": 0.1, "all methods": {"on_each_member's_sign": {"agree": 6, "disagree": 0}, "on_each_pair's_order": {"agree": 11, "disagree": 0, "too_close_to_tell": 4}}, "RPBE against r²SCAN": {"on_each_member's_sign": {"agree": 6, "disagree": 0}, "on_each_pair's_order": {"agree": 13, "disagree": 0, "too_close_to_tell": 2}, "mean_difference": -0.00167, "mean_absolute_difference_as_percent_of_the_mean_size": 0.0, "mean_absolute_difference_in_changes_between_members_as_percent_of_their_mean_size": 16.8}, "PBEsol against r²SCAN": {"on_each_member's_sign": {"agree": 6, "disagree": 0}, "on_each_pair's_order": {"agree": 11, "disagree": 0, "too_close_to_tell": 4}, "mean_difference": -0.0533, "mean_absolute_difference_as_percent_of_the_mean_size": 0.0, "mean_absolute_difference_in_changes_between_members_as_percent_of_their_mean_size": 12.8}}}, {"quantity": "shift from free Si(nPr)Cl3's C bonded to 2 H, C and Si, in eV", "methods_and_checks": ["Plane-wave PAW DFT in VASP 6.6.1, as the difference of total energies with and without a core hole, corrected on a surface for the hole's periodic images. Each functional takes the same structure, which r²SCAN+rVV10 in our DFT code relaxed, mostly from a learned potential's proposal. Each element's binding energies are tied to one measured line, so the functionals' agreement on their size shows little, and it's their changes between members that test them. The runs have a frozen core, and on our test molecules r²SCAN's 2p shifts of Al, Si, P and S were on average 6 to 7% larger than all-electron PySCF's, by up to 0.6 eV, and some metals' were off by as large a share or more. A small shift whose initial- and final-state parts nearly cancel can be off by a larger one. A member with unlike atoms of an element gives the sort that its note names. Unless the quantity names an element, that atom can be of another element from one member to the next, as the one that binds comes first. Outside metals each face has its own zero, its vacuum level, so a change of binding energy between faces includes that of their potentials, and spectra wouldn't show it as it stands. Members can differ in their site and coverage, and their own records have the known errors."], "members": [{"member": "bare Cu(111)", "note": "1s of C in Si(nPr)Cl3 (which has no bond to the surface), bonded to 2 H, C and Si; counted from free Si(nPr)Cl3's C bonded to 2 H, C and Si; its sort is unchecked against measurements", "r²SCAN": -1.18, "RPBE": -1.33, "PBEsol": -1.24}, {"member": "bare Ru(0001)", "note": "1s of C in Si(nPr)Cl3, bonded to 2 H, C and Si; counted from free Si(nPr)Cl3's C bonded to 2 H, C and Si; its sort is unchecked against measurements", "r²SCAN": -0.98, "RPBE": -1.12, "PBEsol": -1.02}, {"member": "Ru(0001), with a quarter layer of O in hcp hollows (2×2)", "note": "1s of C in Si(nPr)Cl3, bonded to 2 H, C and Si; counted from free Si(nPr)Cl3's C bonded to 2 H, C and Si; its sort is unchecked against measurements", "r²SCAN": -0.93, "RPBE": -1.03, "PBEsol": -0.95}, {"member": "bare Mo(110)", "note": "1s of C in Si(nPr)Cl3, bonded to 2 H, C and Si; counted from free Si(nPr)Cl3's C bonded to 2 H, C and Si; its sort is unchecked against measurements", "r²SCAN": -1.11, "RPBE": -1.27, "PBEsol": -1.15}, {"member": "bare W(110)", "note": "1s of C in Si(nPr)Cl3, bonded to 2 H, C and Si; counted from free Si(nPr)Cl3's C bonded to 2 H, C and Si; its sort is unchecked against measurements", "r²SCAN": -0.97, "RPBE": -1.15, "PBEsol": -1.08}, {"member": "bare TiN(100)", "note": "1s of C in Si(nPr)Cl3, bonded to 2 H, C and Si; counted from free Si(nPr)Cl3's C bonded to 2 H, C and Si; its own record has a doubt; its sort is unchecked against measurements. With a hole in every cell the work function is under 2 eV, so the species probably draws too many electrons.", "r²SCAN": -2.78, "RPBE": -2.87, "PBEsol": -2.76}, {"member": "hydroxylated monoclinic HfO₂(-111), with 2.3 terminal OH and 2.3 bridging OH per nm²", "note": "1s of C in Si(nPr)Cl3, bonded to 2 H, C and Si; counted from free Si(nPr)Cl3's C bonded to 2 H, C and Si; its sort is unchecked against measurements", "r²SCAN": -1.28, "HSE06": -1.26, "PBEsol": -1.29}, {"member": "amorphous SiO₂ with 4.1 OH per nm²", "note": "1s of C in Si(nPr)Cl3 (which has no bond to the surface), bonded to 2 H, C and Si; counted from free Si(nPr)Cl3's C bonded to 2 H, C and Si; its sort is unchecked against measurements", "r²SCAN": -0.78, "HSE06": -0.79, "PBEsol": -0.83}], "agreement": {"margin": 0.1, "all methods": {"on_each_member's_sign": {"agree": 8, "disagree": 0}, "on_each_pair's_order": {"agree": 22, "disagree": 0, "too_close_to_tell": 6}}, "PBEsol against r²SCAN": {"on_each_member's_sign": {"agree": 8, "disagree": 0}, "on_each_pair's_order": {"agree": 22, "disagree": 0, "too_close_to_tell": 6}, "mean_difference": -0.0387, "mean_absolute_difference_as_percent_of_the_mean_size": 3.5, "mean_absolute_difference_in_changes_between_members_as_percent_of_their_mean_size": 7.6}, "RPBE against r²SCAN": {"on_each_member's_sign": {"agree": 6, "disagree": 0}, "on_each_pair's_order": {"agree": 11, "disagree": 0, "too_close_to_tell": 4}, "mean_difference": -0.137, "mean_absolute_difference_as_percent_of_the_mean_size": 10.3, "mean_absolute_difference_in_changes_between_members_as_percent_of_their_mean_size": 6.4}, "HSE06 against r²SCAN": {"on_each_member's_sign": {"agree": 2, "disagree": 0}, "on_each_pair's_order": {"agree": 1, "disagree": 0}, "mean_difference": 0.005, "mean_absolute_difference_as_percent_of_the_mean_size": 1.5, "mean_absolute_difference_in_changes_between_members_as_percent_of_their_mean_size": 6.0}}}, {"quantity": "shift from free Si(nPr)Cl3's C bonded to 3 H and C, in eV", "methods_and_checks": ["Plane-wave PAW DFT in VASP 6.6.1, as the difference of total energies with and without a core hole, corrected on a surface for the hole's periodic images. Each functional takes the same structure, which r²SCAN+rVV10 in our DFT code relaxed, mostly from a learned potential's proposal. Each element's binding energies are tied to one measured line, so the functionals' agreement on their size shows little, and it's their changes between members that test them. The runs have a frozen core, and on our test molecules r²SCAN's 2p shifts of Al, Si, P and S were on average 6 to 7% larger than all-electron PySCF's, by up to 0.6 eV, and some metals' were off by as large a share or more. A small shift whose initial- and final-state parts nearly cancel can be off by a larger one. A member with unlike atoms of an element gives the sort that its note names. Unless the quantity names an element, that atom can be of another element from one member to the next, as the one that binds comes first. Outside metals each face has its own zero, its vacuum level, so a change of binding energy between faces includes that of their potentials, and spectra wouldn't show it as it stands. Members can differ in their site and coverage, and their own records have the known errors."], "members": [{"member": "bare Cu(111)", "note": "1s of C in Si(nPr)Cl3 (which has no bond to the surface), bonded to 3 H and C; counted from free Si(nPr)Cl3's C bonded to 3 H and C; its sort is unchecked against measurements", "r²SCAN": -1.42, "RPBE": -1.56, "PBEsol": -1.49}, {"member": "bare Ru(0001)", "note": "1s of C in Si(nPr)Cl3, bonded to 3 H and C; counted from free Si(nPr)Cl3's C bonded to 3 H and C; its sort is unchecked against measurements", "r²SCAN": -1.19, "RPBE": -1.32, "PBEsol": -1.24}, {"member": "Ru(0001), with a quarter layer of O in hcp hollows (2×2)", "note": "1s of C in Si(nPr)Cl3, bonded to 3 H and C; counted from free Si(nPr)Cl3's C bonded to 3 H and C; its sort is unchecked against measurements", "r²SCAN": -1.34, "RPBE": -1.47, "PBEsol": -1.38}, {"member": "bare Mo(110)", "note": "1s of C in Si(nPr)Cl3, bonded to 3 H and C; counted from free Si(nPr)Cl3's C bonded to 3 H and C; its sort is unchecked against measurements", "r²SCAN": -1.27, "RPBE": -1.41, "PBEsol": -1.31}, {"member": "bare W(110)", "note": "1s of C in Si(nPr)Cl3, bonded to 3 H and C; counted from free Si(nPr)Cl3's C bonded to 3 H and C; its sort is unchecked against measurements", "r²SCAN": -1.11, "RPBE": -1.26, "PBEsol": -1.22}, {"member": "bare TiN(100)", "note": "1s of C in Si(nPr)Cl3, bonded to 3 H and C; counted from free Si(nPr)Cl3's C bonded to 3 H and C; its own record has a doubt; its sort is unchecked against measurements. With a hole in every cell the work function is under 2 eV, so the species probably draws too many electrons.", "r²SCAN": -2.04, "RPBE": -2.16, "PBEsol": -2.05}, {"member": "hydroxylated monoclinic HfO₂(-111), with 2.3 terminal OH and 2.3 bridging OH per nm²", "note": "1s of C in Si(nPr)Cl3, bonded to 3 H and C; counted from free Si(nPr)Cl3's C bonded to 3 H and C; its sort is unchecked against measurements", "r²SCAN": -0.86, "HSE06": -0.85, "PBEsol": -0.89}, {"member": "amorphous SiO₂ with 4.1 OH per nm²", "note": "1s of C in Si(nPr)Cl3 (which has no bond to the surface), bonded to 3 H and C; counted from free Si(nPr)Cl3's C bonded to 3 H and C; its sort is unchecked against measurements", "r²SCAN": -1.3, "HSE06": -1.3, "PBEsol": -1.36}], "agreement": {"margin": 0.1, "all methods": {"on_each_member's_sign": {"agree": 8, "disagree": 0}, "on_each_pair's_order": {"agree": 21, "disagree": 0, "too_close_to_tell": 7}}, "PBEsol against r²SCAN": {"on_each_member's_sign": {"agree": 8, "disagree": 0}, "on_each_pair's_order": {"agree": 21, "disagree": 0, "too_close_to_tell": 7}, "mean_difference": -0.0512, "mean_absolute_difference_as_percent_of_the_mean_size": 3.9, "mean_absolute_difference_in_changes_between_members_as_percent_of_their_mean_size": 9.4}, "RPBE against r²SCAN": {"on_each_member's_sign": {"agree": 6, "disagree": 0}, "on_each_pair's_order": {"agree": 11, "disagree": 0, "too_close_to_tell": 4}, "mean_difference": -0.135, "mean_absolute_difference_as_percent_of_the_mean_size": 9.7, "mean_absolute_difference_in_changes_between_members_as_percent_of_their_mean_size": 3.5}, "HSE06 against r²SCAN": {"on_each_member's_sign": {"agree": 2, "disagree": 0}, "on_each_pair's_order": {"agree": 1, "disagree": 0}, "mean_difference": 0.005, "mean_absolute_difference_as_percent_of_the_mean_size": 0.5, "mean_absolute_difference_in_changes_between_members_as_percent_of_their_mean_size": 2.3}}}, {"quantity": "shift from free Si(nPr)Cl3's C bonded to 2 H and 2 C, in eV", "methods_and_checks": ["Plane-wave PAW DFT in VASP 6.6.1, as the difference of total energies with and without a core hole, corrected on a surface for the hole's periodic images. Each functional takes the same structure, which r²SCAN+rVV10 in our DFT code relaxed, mostly from a learned potential's proposal. Each element's binding energies are tied to one measured line, so the functionals' agreement on their size shows little, and it's their changes between members that test them. The runs have a frozen core, and on our test molecules r²SCAN's 2p shifts of Al, Si, P and S were on average 6 to 7% larger than all-electron PySCF's, by up to 0.6 eV, and some metals' were off by as large a share or more. A small shift whose initial- and final-state parts nearly cancel can be off by a larger one. A member with unlike atoms of an element gives the sort that its note names. Unless the quantity names an element, that atom can be of another element from one member to the next, as the one that binds comes first. Outside metals each face has its own zero, its vacuum level, so a change of binding energy between faces includes that of their potentials, and spectra wouldn't show it as it stands. Members can differ in their site and coverage, and their own records have the known errors."], "members": [{"member": "bare Cu(111)", "note": "1s of C in Si(nPr)Cl3 (which has no bond to the surface), bonded to 2 H and 2 C; counted from free Si(nPr)Cl3's C bonded to 2 H and 2 C; its sort is unchecked against measurements", "r²SCAN": -1.13, "RPBE": -1.27, "PBEsol": -1.2}, {"member": "bare Ru(0001)", "note": "1s of C in Si(nPr)Cl3, bonded to 2 H and 2 C; counted from free Si(nPr)Cl3's C bonded to 2 H and 2 C; its sort is unchecked against measurements", "r²SCAN": -0.93, "RPBE": -1.07, "PBEsol": -0.99}, {"member": "Ru(0001), with a quarter layer of O in hcp hollows (2×2)", "note": "1s of C in Si(nPr)Cl3, bonded to 2 H and 2 C; counted from free Si(nPr)Cl3's C bonded to 2 H and 2 C; its sort is unchecked against measurements", "r²SCAN": -0.87, "RPBE": -0.96, "PBEsol": -0.89}, {"member": "bare Mo(110)", "note": "1s of C in Si(nPr)Cl3, bonded to 2 H and 2 C; counted from free Si(nPr)Cl3's C bonded to 2 H and 2 C; its sort is unchecked against measurements", "r²SCAN": -1.01, "RPBE": -1.16, "PBEsol": -1.06}, {"member": "bare W(110)", "note": "1s of C in Si(nPr)Cl3, bonded to 2 H and 2 C; counted from free Si(nPr)Cl3's C bonded to 2 H and 2 C; its sort is unchecked against measurements", "r²SCAN": -0.88, "RPBE": -1.03, "PBEsol": -0.99}, {"member": "bare TiN(100)", "note": "1s of C in Si(nPr)Cl3, bonded to 2 H and 2 C; counted from free Si(nPr)Cl3's C bonded to 2 H and 2 C; its own record has a doubt; its sort is unchecked against measurements. With a hole in every cell the work function is under 2 eV, so the species probably draws too many electrons.", "r²SCAN": -2.39, "RPBE": -2.49, "PBEsol": -2.4}, {"member": "hydroxylated monoclinic HfO₂(-111), with 2.3 terminal OH and 2.3 bridging OH per nm²", "note": "1s of C in Si(nPr)Cl3, bonded to 2 H and 2 C; counted from free Si(nPr)Cl3's C bonded to 2 H and 2 C; its sort is unchecked against measurements", "r²SCAN": -0.99, "HSE06": -0.98, "PBEsol": -1.02}, {"member": "amorphous SiO₂ with 4.1 OH per nm²", "note": "1s of C in Si(nPr)Cl3 (which has no bond to the surface), bonded to 2 H and 2 C; counted from free Si(nPr)Cl3's C bonded to 2 H and 2 C; its sort is unchecked against measurements", "r²SCAN": -0.83, "HSE06": -0.84, "PBEsol": -0.89}], "agreement": {"margin": 0.1, "all methods": {"on_each_member's_sign": {"agree": 8, "disagree": 0}, "on_each_pair's_order": {"agree": 17, "disagree": 0, "too_close_to_tell": 11}}, "PBEsol against r²SCAN": {"on_each_member's_sign": {"agree": 8, "disagree": 0}, "on_each_pair's_order": {"agree": 17, "disagree": 0, "too_close_to_tell": 11}, "mean_difference": -0.0512, "mean_absolute_difference_as_percent_of_the_mean_size": 4.5, "mean_absolute_difference_in_changes_between_members_as_percent_of_their_mean_size": 8.3}, "RPBE against r²SCAN": {"on_each_member's_sign": {"agree": 6, "disagree": 0}, "on_each_pair's_order": {"agree": 11, "disagree": 0, "too_close_to_tell": 4}, "mean_difference": -0.128, "mean_absolute_difference_as_percent_of_the_mean_size": 10.7, "mean_absolute_difference_in_changes_between_members_as_percent_of_their_mean_size": 5.3}, "HSE06 against r²SCAN": {"on_each_member's_sign": {"agree": 2, "disagree": 0}, "on_each_pair's_order": {"agree": 1, "disagree": 0}, "mean_difference": 0.0, "mean_absolute_difference_as_percent_of_the_mean_size": 1.1, "mean_absolute_difference_in_changes_between_members_as_percent_of_their_mean_size": 12.5}}}, {"quantity": "shift from the substrate's own line, of a surface atom that the species has changed, in eV", "methods_and_checks": ["Plane-wave PAW DFT in VASP 6.6.1, as the difference of total energies with and without a core hole, corrected on a surface for the hole's periodic images. Each functional takes the same structure, which r²SCAN+rVV10 in our DFT code relaxed, mostly from a learned potential's proposal. Each element's binding energies are tied to one measured line, so the functionals' agreement on their size shows little, and it's their changes between members that test them. The runs have a frozen core, and on our test molecules r²SCAN's 2p shifts of Al, Si, P and S were on average 6 to 7% larger than all-electron PySCF's, by up to 0.6 eV, and some metals' were off by as large a share or more. A small shift whose initial- and final-state parts nearly cancel can be off by a larger one. A member with unlike atoms of an element gives the sort that its note names. Unless the quantity names an element, that atom can be of another element from one member to the next, as the one that binds comes first. Outside metals each face has its own zero, its vacuum level, so a change of binding energy between faces includes that of their potentials, and spectra wouldn't show it as it stands. Members can differ in their site and coverage, and their own records have the known errors."], "members": [{"member": "bare Ru(0001)", "note": "3d5/2 of surface Ru bonded to 9 Ru, and to Cl of the species; its sort is unchecked against measurements", "r²SCAN": -0.31, "RPBE": -0.3, "PBEsol": -0.27}, {"member": "Ru(0001), with a quarter layer of O in hcp hollows (2×2)", "note": "3d5/2 of surface Ru bonded to 9 Ru, and to Cl of the species; its sort is unchecked against measurements", "r²SCAN": -0.41, "RPBE": -0.39, "PBEsol": -0.35}, {"member": "bare Mo(110)", "note": "3d5/2 of surface Mo bonded to 10 Mo, and to Cl of the species; its sort is unchecked against measurements", "r²SCAN": -0.16, "RPBE": -0.18, "PBEsol": -0.16}, {"member": "bare W(110)", "note": "4f7/2 of surface W bonded to 10 W, and to Cl of the species; its sort is unchecked against measurements", "r²SCAN": -0.17, "RPBE": -0.15, "PBEsol": -0.14}, {"member": "bare TiN(100)", "note": "2p3/2 of surface Ti bonded to 5 N, and to Cl of the species; its sort is unchecked against measurements", "r²SCAN": 0.09, "RPBE": 0.06, "PBEsol": 0.06}, {"member": "hydroxylated monoclinic HfO₂(-111), with 2.3 terminal OH and 2.3 bridging OH per nm²", "note": "4f7/2 of surface Hf bonded to 6 O, and to Cl of the species; its sort is unchecked against measurements", "r²SCAN": 0.06, "HSE06": 0.07, "PBEsol": 0.04}], "agreement": {"margin": 0.1, "all methods": {"on_each_member's_sign": {"agree": 4, "disagree": 0, "too_close_to_tell": 2}, "on_each_pair's_order": {"agree": 12, "disagree": 0, "too_close_to_tell": 3}}, "PBEsol against r²SCAN": {"on_each_member's_sign": {"agree": 4, "disagree": 0, "too_close_to_tell": 2}, "on_each_pair's_order": {"agree": 12, "disagree": 0, "too_close_to_tell": 3}, "mean_difference": 0.0133, "mean_absolute_difference_as_percent_of_the_mean_size": 15.0, "mean_absolute_difference_in_changes_between_members_as_percent_of_their_mean_size": 18.2}, "RPBE against r²SCAN": {"on_each_member's_sign": {"agree": 4, "disagree": 0, "too_close_to_tell": 1}, "on_each_pair's_order": {"agree": 8, "disagree": 0, "too_close_to_tell": 2}, "mean_difference": 0.0, "mean_absolute_difference_as_percent_of_the_mean_size": 8.8, "mean_absolute_difference_in_changes_between_members_as_percent_of_their_mean_size": 12.2}}}, {"quantity": "Si 2p3/2 binding energy from the clean face's vacuum level, in eV", "methods_and_checks": ["Plane-wave PAW DFT in VASP 6.6.1, as the difference of total energies with and without a core hole, corrected on a surface for the hole's periodic images. Each functional takes the same structure, which r²SCAN+rVV10 in our DFT code relaxed, mostly from a learned potential's proposal. Each element's binding energies are tied to one measured line, so the functionals' agreement on their size shows little, and it's their changes between members that test them. The runs have a frozen core, and on our test molecules r²SCAN's 2p shifts of Al, Si, P and S were on average 6 to 7% larger than all-electron PySCF's, by up to 0.6 eV, and some metals' were off by as large a share or more. A small shift whose initial- and final-state parts nearly cancel can be off by a larger one. A member with unlike atoms of an element gives the sort that its note names. Unless the quantity names an element, that atom can be of another element from one member to the next, as the one that binds comes first. Outside metals each face has its own zero, its vacuum level, so a change of binding energy between faces includes that of their potentials, and spectra wouldn't show it as it stands. Members can differ in their site and coverage, and their own records have the known errors."], "members": [{"member": "hydroxylated monoclinic HfO₂(-111), with 2.3 terminal OH and 2.3 bridging OH per nm²", "note": "2p3/2 of Si in Si(nPr)Cl3, bonded to C and 3 Cl, and to O of the surface; its sort is unchecked against measurements", "r²SCAN": 107.99, "HSE06": 108.12, "PBEsol": 107.79}, {"member": "amorphous SiO₂ with 4.1 OH per nm²", "note": "2p3/2 of Si in Si(nPr)Cl3 (which has no bond to the surface), bonded to C and 3 Cl; its sort is unchecked against measurements", "r²SCAN": 108.54, "HSE06": 108.61, "PBEsol": 108.35}], "agreement": {"margin": 0.1, "all methods": {"on_each_member's_sign": {"agree": 2, "disagree": 0}, "on_each_pair's_order": {"agree": 1, "disagree": 0}}, "HSE06 against r²SCAN": {"on_each_member's_sign": {"agree": 2, "disagree": 0}, "on_each_pair's_order": {"agree": 1, "disagree": 0}, "mean_difference": 0.1, "mean_absolute_difference_as_percent_of_the_mean_size": 0.1, "mean_absolute_difference_in_changes_between_members_as_percent_of_their_mean_size": 10.9}, "PBEsol against r²SCAN": {"on_each_member's_sign": {"agree": 2, "disagree": 0}, "on_each_pair's_order": {"agree": 1, "disagree": 0}, "mean_difference": -0.195, "mean_absolute_difference_as_percent_of_the_mean_size": 0.2, "mean_absolute_difference_in_changes_between_members_as_percent_of_their_mean_size": 1.8}}}, {"quantity": "Cl 2p3/2 binding energy from the clean face's vacuum level, in eV", "methods_and_checks": ["Plane-wave PAW DFT in VASP 6.6.1, as the difference of total energies with and without a core hole, corrected on a surface for the hole's periodic images. Each functional takes the same structure, which r²SCAN+rVV10 in our DFT code relaxed, mostly from a learned potential's proposal. Each element's binding energies are tied to one measured line, so the functionals' agreement on their size shows little, and it's their changes between members that test them. The runs have a frozen core, and on our test molecules r²SCAN's 2p shifts of Al, Si, P and S were on average 6 to 7% larger than all-electron PySCF's, by up to 0.6 eV, and some metals' were off by as large a share or more. A small shift whose initial- and final-state parts nearly cancel can be off by a larger one. A member with unlike atoms of an element gives the sort that its note names. Unless the quantity names an element, that atom can be of another element from one member to the next, as the one that binds comes first. Outside metals each face has its own zero, its vacuum level, so a change of binding energy between faces includes that of their potentials, and spectra wouldn't show it as it stands. Members can differ in their site and coverage, and their own records have the known errors."], "members": [{"member": "hydroxylated monoclinic HfO₂(-111), with 2.3 terminal OH and 2.3 bridging OH per nm²", "note": "2p3/2 of Cl in Si(nPr)Cl3, bonded to Si, and to Hf of the surface; the mean of 1 at 203.91 and 1 at 204.91 in r²SCAN; its sort is unchecked against measurements", "r²SCAN": 204.41, "HSE06": 204.42, "PBEsol": 204.38}, {"member": "amorphous SiO₂ with 4.1 OH per nm²", "note": "2p3/2 of Cl in Si(nPr)Cl3 (which has no bond to the surface), bonded to Si; its sort is unchecked against measurements", "r²SCAN": 205.91, "HSE06": 205.9, "PBEsol": 205.85}], "agreement": {"margin": 0.1, "all methods": {"on_each_member's_sign": {"agree": 2, "disagree": 0}, "on_each_pair's_order": {"agree": 1, "disagree": 0}}, "HSE06 against r²SCAN": {"on_each_member's_sign": {"agree": 2, "disagree": 0}, "on_each_pair's_order": {"agree": 1, "disagree": 0}, "mean_difference": 0.0, "mean_absolute_difference_as_percent_of_the_mean_size": 0.0, "mean_absolute_difference_in_changes_between_members_as_percent_of_their_mean_size": 1.3}, "PBEsol against r²SCAN": {"on_each_member's_sign": {"agree": 2, "disagree": 0}, "on_each_pair's_order": {"agree": 1, "disagree": 0}, "mean_difference": -0.045, "mean_absolute_difference_as_percent_of_the_mean_size": 0.0, "mean_absolute_difference_in_changes_between_members_as_percent_of_their_mean_size": 2.0}}}, {"quantity": "C 1s binding energy from the clean face's vacuum level, in eV", "methods_and_checks": ["Plane-wave PAW DFT in VASP 6.6.1, as the difference of total energies with and without a core hole, corrected on a surface for the hole's periodic images. Each functional takes the same structure, which r²SCAN+rVV10 in our DFT code relaxed, mostly from a learned potential's proposal. Each element's binding energies are tied to one measured line, so the functionals' agreement on their size shows little, and it's their changes between members that test them. The runs have a frozen core, and on our test molecules r²SCAN's 2p shifts of Al, Si, P and S were on average 6 to 7% larger than all-electron PySCF's, by up to 0.6 eV, and some metals' were off by as large a share or more. A small shift whose initial- and final-state parts nearly cancel can be off by a larger one. A member with unlike atoms of an element gives the sort that its note names. Unless the quantity names an element, that atom can be of another element from one member to the next, as the one that binds comes first. Outside metals each face has its own zero, its vacuum level, so a change of binding energy between faces includes that of their potentials, and spectra wouldn't show it as it stands. Members can differ in their site and coverage, and their own records have the known errors."], "members": [{"member": "hydroxylated monoclinic HfO₂(-111), with 2.3 terminal OH and 2.3 bridging OH per nm²", "note": "1s of C in Si(nPr)Cl3, bonded to 2 H, C and Si; its sort is unchecked against measurements", "r²SCAN": 289.33, "HSE06": 289.4, "PBEsol": 289.4}, {"member": "amorphous SiO₂ with 4.1 OH per nm²", "note": "1s of C in Si(nPr)Cl3 (which has no bond to the surface), bonded to 2 H, C and Si; its sort is unchecked against measurements", "r²SCAN": 289.83, "HSE06": 289.88, "PBEsol": 289.87}], "agreement": {"margin": 0.1, "all methods": {"on_each_member's_sign": {"agree": 2, "disagree": 0}, "on_each_pair's_order": {"agree": 1, "disagree": 0}}, "HSE06 against r²SCAN": {"on_each_member's_sign": {"agree": 2, "disagree": 0}, "on_each_pair's_order": {"agree": 1, "disagree": 0}, "mean_difference": 0.06, "mean_absolute_difference_as_percent_of_the_mean_size": 0.0, "mean_absolute_difference_in_changes_between_members_as_percent_of_their_mean_size": 4.0}, "PBEsol against r²SCAN": {"on_each_member's_sign": {"agree": 2, "disagree": 0}, "on_each_pair's_order": {"agree": 1, "disagree": 0}, "mean_difference": 0.055, "mean_absolute_difference_as_percent_of_the_mean_size": 0.0, "mean_absolute_difference_in_changes_between_members_as_percent_of_their_mean_size": 6.0}}}]}